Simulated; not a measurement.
{"step": "Rh(CH2CHCH2)* + O* → Rh* + CH2CH(CH2)O*", "face": "Rh(100)", "about": "Part of a network of reactions for the thermal atomic layer deposition of Rh on itself. The slab was cut from the crystal at rev-vdW-DF2's lattice (a = 3.811 Å), and is 7.6 Å thick, with its lowest 60% of atoms held. In rev-vdW-DF2 its surface energy is 14% above that of the lowest face that was tried, (111). In rev-vdW-DF2's tests of this slab with Cl, CO and an adatom, a finer k-mesh than the energies' moved an energy of adsorption by up to 0.01 eV (0.6%), a wider cell (where the site was the same) by 0.007 eV (0.4%), and more held layers by 0.02 eV (1.1%), where the percentages are of those energies' mean size.", "method": "Plane-wave PAW DFT in our DFT code. rev-vdW-DF2 made the structures and vibrations, from starts that learned potentials proposed, and r²SCAN+rVV10, optB88-vdW and RPBE are single points on those structures. optB88-vdW is close kin to rev-vdW-DF2, so their agreement shows little, and RPBE has no dispersion, so it binds large fragments too weakly. A star marks what is adsorbed. Each fragment is alone in its cell on a clean face, where a film that grows is crowded and rough. Energies are electronic, with no zero-point energy unless they say so. The slab is Rh80, with its lowest 48 atoms held, in a cell of 1.16 nm² by 25 Å, with a dipole correction. Its k-mesh is 2×2 shifted for structures and 3×3 for energies, which are extrapolated from a Gaussian smearing of 0.2 eV. Each energy had a search for lower electronic states. rev-vdW-DF2's also tested for a magnet, and the other methods have spin only where it found one. Wavenumbers are with the slab held still, so by the reduced mass the stretch of a bond to one of its atoms is too low, by up to about half where that atom is much the lighter. Reactants and products are each at their lowest found, and apart, from runs that aren't among those timed here. Atoms count as bonded within 1.22 times the sum of their covalent radii plus 0.1 Å, and hollows of different stacking aren't told apart.", "search": "The learned potential PET-MAD began 32 scans, and refined the lowest, which it also tried at 24 other places. Another learned potential climbed from 32 copies of the lowest tops. DFT tried 2 of the lowest paths, and a lower one may exist. Moves between sites and conformers are taken to be faster than the step. One calculator jumped between all these structures, which is the likely cause of any warning on its trajectory's energy.", "known_errors": ["Against 15 barriers of small molecules on Ru, Rh, Ir and NiAl, derived from measurements (three are those of functionals that match molecular beams, one of them RPBE), the mean absolute error was 0.41 eV (46% of the mean size) in rev-vdW-DF2, 0.50 (55%) in r²SCAN+rVV10, 0.35 (39%) in optB88-vdW and 0.16 (18%) in RPBE. On average rev-vdW-DF2 put the 7 from the gas 0.56 eV (77%) too low, the 5 splittings on the surface 0.29 eV (31%) too low and the 3 recombinations 0.28 eV (22%) too high. In rev-vdW-DF2, 29 differences between them of over 0.2 eV (0.87 on average) were 58% off, and 86% had the right sign. So rev-vdW-DF2 missed our pass mark (0.2 eV and 25%, with differences under 50% off and 85% right in sign). RPBE met it. Trends between faces are barely tested. No measured case had a halogen, a precursor or a large ligand, or was on Mo or a silicide.", "In all 26 whole reactions that were checked against tabulated enthalpies (of metal halides, carbonyls and RuO₄), all four methods put the way from the gaseous precursor to the film too far uphill, by a mean 1.6 to 1.9 eV a molecule (47% to 57% of the mean size). Their spread doesn't show this error, and how it's shared among the steps is unknown.", "A random 162 steps were searched again on PET-MAD alone, about three times as hard and from another seed. In rev-vdW-DF2 its top was over 0.1 eV lower (about 14% of a typical barrier) in 24, and that much higher in 11. Only 10 of the lower ones were converged saddles that lead to the products, and those were at most 0.5 eV lower.", "As a test of the program alone, VASP made r²SCAN+rVV10 single points on the same structures for 1099 steps of smaller fragments without spin. Its barriers differed from our DFT code's by a mean 0.004 eV (0.6% of their mean size), and by at most 0.03."], "outcome": "The top is a saddle that was converged on DFT's forces, with a negative curvature along its mode. DFT relaxations from its two sides gave the structures before and after it. Those could stop at 0.05 eV/Å, so either may be a shelf and no true minimum. It's the highest point of a path of several stages, not all of which DFT followed.", "top_above_the_reactants_eV": {"rev-vdW-DF2": 1.59, "r²SCAN+rVV10": 1.71, "optB88-vdW": 1.56, "RPBE": 1.63, "range": "0.15 eV, 9% of their mean size (0.15 eV without RPBE)"}, "reaction_energy_eV": {"rev-vdW-DF2": 0.53, "r²SCAN+rVV10": 0.6, "optB88-vdW": 0.51, "RPBE": 0.56, "range": "0.09 eV, 16% of their mean size (0.09 eV without RPBE)", "signs": "agree"}, "rates": {"about": "By transition-state theory, at kT/h over the highest in free energy of the top and the two sides, with no tunnelling, diffusion or count of equivalent paths. Where two fragments meet, a constant is per site, and is to be multiplied by both coverages. The adsorbate's atoms vibrate harmonically on a rigid slab, with imaginary modes and those under 50 cm⁻¹ raised to that, which understates the entropy of what is loosely bound.", "°C": [200, 300, 400], "forward": {"rev-vdW-DF2_zero_point_change_to_the_top_eV": 0.08, "rev-vdW-DF2_prefactor_over_the_top_at_300_°C_per_s": "1.9e+11", "log10_rate_constant_per_s": {"rev-vdW-DF2": [-6.5, -3.4, -1.3], "r²SCAN+rVV10": [-7.7, -4.5, -2.2], "optB88-vdW": [-6.1, -3.1, -1.1], "RPBE": [-6.8, -3.7, -1.6], "range": [1.6, 1.4, 1.1], "range_without_RPBE": [1.6, 1.4, 1.1]}}, "backward": {"rev-vdW-DF2_zero_point_change_to_the_top_eV": -0.01, "rev-vdW-DF2_prefactor_over_the_top_at_300_°C_per_s": "2.4e+12", "log10_rate_constant_per_s": {"rev-vdW-DF2": [1.1, 3.1, 4.5], "r²SCAN+rVV10": [0.7, 2.7, 4.2], "optB88-vdW": [1.3, 3.3, 4.6], "RPBE": [1.1, 3.1, 4.5], "range": [0.6, 0.6, 0.4], "range_without_RPBE": [0.6, 0.6, 0.4]}}}, "in_rev-vdW-DF2": {"apart": {"Rh(CH2CHCH2)*": "Rh to 4 Rh; C to 1 Rh (×2)", "O*": "O to 4 Rh", "Rh*": "Rh to 4 Rh", "CH2CH(CH2)O*": "C to 1 Rh (×2); O to 2 Rh"}, "along_the_path": {"before": {"eV_against_the_top_on_the_structures_mesh": -0.91, "parting_Rh1–C7_Å": 2.49, "forming_C5–O10_Å": 1.45, "bonded": "Rh to 4 Rh; C to 1 Rh (×2); O to 2 Rh"}, "top": {"eV_against_the_top_on_the_structures_mesh": 0.0, "parting_Rh1–C7_Å": 3.51, "forming_C5–O10_Å": 1.45, "bonded": "Rh to 2 Rh; C to 1 Rh (×2); O to 2 Rh"}, "after": {"eV_against_the_top_on_the_structures_mesh": -1.05, "parting_Rh1–C7_Å": 4.72, "forming_C5–O10_Å": 1.45, "bonded": "Rh to 4 Rh; C to 1 Rh (×2); O to 2 Rh"}}, "at_the_top": {"bonds_to_the_slab_Å": {"Rh1–Rh(s)": [2.35, 2.36], "C2–Rh(s)": [2.08], "C7–Rh(s)": [2.09], "O10–Rh(s)": [2.06, 2.08]}, "own_bonds_Å": {"C2–C5": 1.52, "C5–C7": 1.51, "C5–O10": 1.45}, "bader_charge_e": -0.65, "bader_charges_e": {"Rh1": -0.0, "C2": -0.13, "C5": 0.46, "C7": -0.13, "O10": -0.91}, "work_function_eV": {"clean": 5.37, "with_it": 4.76}, "d_band_centre_of_the_bonded_atoms_when_clean_eV": -1.69, "largest_move_of_a_slab_atom_Å": 0.16, "wavenumbers_cm-1": "73i 113 132 137 186 210 348 374 414 435 500 626 636 659 785 889 931 983 1030 1085 1123 1226 1235 1359 1384 2796 2895 2931 2983 2989", "structure_Å": "Rh1 0.00 0.00 1.82; C2 4.02 3.13 2.07; H3 3.98 2.15 2.58; H4 4.94 3.66 2.37; C5 2.77 3.95 2.37; H6 2.80 4.29 3.43; C7 1.51 3.15 2.12; H8 1.56 2.19 2.66; H9 0.61 3.70 2.42; O10 2.76 5.18 1.60; Rh(s) 1.52 -0.06 0.01; Rh(s) -1.48 -0.07 0.00; Rh(s) 4.09 2.65 0.05; Rh(s) 1.37 2.63 0.10; Rh(s) 1.33 5.34 0.08; Rh(s) 4.13 5.35 0.07"}}, "run_times": ["a search for a fragment's poses with the learned potential PET-MAD (89 atoms): 625 s on 16 vCPUs (Intel Xeon).", "a search for a step's saddles with the learned potential PET-MAD (90 atoms): 2,126 s on 16 vCPUs (Intel Xeon).", "rev-vdW-DF2 search for a saddle and its ends in our DFT code, with the learned potential PET-MAD choosing the steps, 2 runs (90 atoms): 1,447 to 1,900 s each on 16 vCPUs (AMD EPYC, Intel Xeon).", "rev-vdW-DF2 relaxation of a slab in our DFT code (80 atoms): 67 s on 16 vCPUs (Intel Xeon).", "rev-vdW-DF2 single point on a slab in our DFT code, with a search for lower electronic states, 3 runs (80 to 90 atoms): 36 to 1,163 s each on 16 vCPUs (AMD EPYC).", "r²SCAN+rVV10 single point on a slab in our DFT code, with a search for lower electronic states, 2 runs (80 to 90 atoms): 157 to 313 s each on 16 vCPUs (AMD EPYC, Intel Xeon).", "optB88-vdW single point on a slab in our DFT code, with a search for lower electronic states, 2 runs (80 to 90 atoms): 120 to 129 s each on 16 vCPUs (Intel Xeon).", "RPBE single point on a slab in our DFT code, with a search for lower electronic states, 2 runs (80 to 90 atoms): 78 to 153 s each on 16 vCPUs (AMD EPYC, Intel Xeon).", "searches for saddles and their ends with a learned potential, and not DFT (90 atoms): 6 s on one shared H100.", "rev-vdW-DF2 force constants of an adsorbate by finite differences in our DFT code, 2 runs (90 atoms): 1,009 to 1,579 s each on 16 vCPUs (Intel Xeon)."]}